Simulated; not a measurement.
{"formula": "Sr2Cu6ZnAl", "space_group": "C2/m", "property": "optical response and colour of a metal", "method": {"name": "r²SCAN", "program": "dft", "known_error": "In our tests on 21 metals, its reflectance near 633 nm missed the measured one by 4 percentage points in the median, but by 19 to 28 in copper, TiN and AuAl₂, and in an earlier test by 38 in VN."}, "notes": ["The spectrum is that of independent particles, without local fields or spin–orbit coupling. The free electrons' damping isn't calculated, but taken as 0.1 eV. The transitions between bands are smeared by 0.1 eV, and their lifetimes, which would smooth peaks and dips, are left out.", "A reflectance is a flat surface's at normal incidence, and the colour is that of its mirror reflection in daylight. They and ε are means over polarisations. The film is free-standing and has that mean ε, and the sunlight is AM1.5G. The sphere is far smaller than the wavelength, and a value for a range is a mean over photon energy.", "r²SCAN puts the filled d bands of Cu too high, so any transitions from them begin too low, in a true metal by some tenths of an eV.", "The lowest plasmon is taken as the first energy at which ε₁ rises through zero with an ε₂ under 2, or under 5 if that zero is sharp. The strongest peak of energy loss can lie far higher. Over 8 eV ε₁ often grazes zero, so the plasmon can be many eV wide, and another zero could have counted. Its energy hasn't been tested against measurement."], "structure": {"cell": {"a": 12.252, "b": 5.098, "c": 8.271, "beta": 132.51}, "sites": [["Sr", "4i", 0.2542, 0, 0.8148], ["Cu", "4i", 0.2499, 0, 0.4102], ["Cu", "8j", 0.0363, 0.247, 0.2885], ["Zn", "2a", 0, 0, 0], ["Al", "2d", 0, 0.5, 0.5]], "relaxed_in": "r²SCAN", "starting_structure": "a calculated one from the Alexandria database"}, "values": {"unscreened_plasma_energy_of_free_electrons_eV": 4.1, "least_unscreened_plasma_energy_over_polarisations_eV": 3.39, "polarisation_of_plasmon_and_onset": "in the direction in which the crystal conducts best", "lowest_plasmon_eV": 10.86, "interband_onset_eV": null, "reflectance_percent": {"450 nm": 58, "550 nm": 64, "633 nm": 69, "650 nm": 71}, "permittivity_at_633_nm": {"ε1": -10, "ε2": 10}, "interband_ε2": {"0.5 eV": 100, "0.75 eV": 59, "1 eV": 40, "1.25 eV": 28, "1.5 eV": 18, "2 eV": 10, "3 eV": 5.9, "5 eV": 4.0}, "plasmonic_quality_−ε1/ε2_at_633_nm": 0.99, "colour_CIELAB": {"L*": 84, "a*": 2, "b*": 5, "C*": 6}, "sunlight_absorbed_by_an_opaque_piece_percent": 29, "daylight_through_a_10_nm_film_percent": 37, "width_of_hyperbolic_range_eV": 0.0, "absorption_of_a_small_sphere_in_water_um2_per_um3": {"400 to 700 nm": 28, "700 to 1350 nm": 3.8}, "mean_interband_ε2_from_800_to_2500_nm": 44}, "ground_state": {"method": "r²SCAN", "program": "dft", "energy_above_hull_meV_per_atom": 73, "magnetic_order": "none"}, "notes_on_the_results": {"notes": ["The free electrons' plasma energy is 4.10 eV (4.5 at 20° from c, 4.3 along b and 3.4 at 62° from a). The plasmon is given for light polarised in the direction in which the crystal conducts best. With the transitions between bands, the lowest plasmon lies at 10.86 eV, where that polarisation's ε₁ rises through zero and ε₂, with the free electrons' part, is 1.0.", "For light polarised in the direction in which the crystal conducts best, the ε₂ of the transitions between bands is already over 1 at 0.3 eV, the lowest energy that is looked at, so no onset is given. A clear window, in which it stays under 1 just above the plasmon, is looked for only where the plasmon lies under 5 eV.", "At 633 nm, by axis, ε is −14 + 6.2i at 5° from c, −9.4 + 10i along b and −7.4 + 14i nearly perpendicular to the bc plane. Depending on the polarisation, the reflectance runs from 61 to 81%, a contrast of 20 points.", "The absorption of a small sphere of it in water has no strong, clear peak between 0.5 and 5 eV, but rises to 94 μm² per μm³ by 5 eV. The sphere's plasmon needs ε₁ near −3.5 and a small ε₂."]}, "run_times": {"this_property": ["r²SCAN single point with independent-particle optics (10 atoms, 360 k-points, 142 bands, k·p interpolation between the k-points): 56 s on 16 vCPUs (AMD EPYC)."]}}